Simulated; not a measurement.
{"formula": "BaIn5", "space_group": "P6/mmm", "property": "optical response and colour of a metal", "method": {"name": "r²SCAN", "program": "dft", "known_error": "In our tests on 21 metals, its reflectance near 633 nm missed the measured one by 4 percentage points in the median, but by 19 to 28 in copper, TiN and AuAl₂, and in an earlier test by 38 in VN."}, "notes": ["The spectrum is that of independent particles, without local fields or spin–orbit coupling. The free electrons' damping isn't calculated, but taken as 0.1 eV. The transitions between bands are smeared by 0.1 eV, and their lifetimes, which would smooth peaks and dips, are left out.", "A reflectance is a flat surface's at normal incidence, and the colour is that of its mirror reflection in daylight. They and ε are means over polarisations. The film is free-standing and has that mean ε, and the sunlight is AM1.5G. The sphere is far smaller than the wavelength, and a value for a range is a mean over photon energy.", "The lowest plasmon is taken as the first energy at which ε₁ rises through zero with an ε₂ under 2, or under 5 if that zero is sharp. The strongest peak of energy loss can lie far higher. Over 8 eV ε₁ often grazes zero, so the plasmon can be many eV wide, and another zero could have counted. Its energy hasn't been tested against measurement."], "structure": {"cell": {"a": 5.197, "c": 7.597}, "sites": [["Ba", "1a", 0, 0, 0], ["In", "1b", 0, 0, 0.5], ["In", "4h", "1/3", "2/3", 0.2918]], "relaxed_in": "r²SCAN", "starting_structure": "a calculated one from the Alexandria database"}, "values": {"unscreened_plasma_energy_of_free_electrons_eV": 5.5, "least_unscreened_plasma_energy_over_polarisations_eV": 3.36, "polarisation_of_plasmon_and_onset": "across c", "lowest_plasmon_eV": 10.5, "interband_onset_eV": null, "reflectance_percent": {"450 nm": 73, "550 nm": 75, "633 nm": 74, "650 nm": 75}, "permittivity_at_633_nm": {"ε1": -20, "ε2": 17}, "interband_ε2": {"0.5 eV": 93, "0.75 eV": 64, "1 eV": 58, "1.25 eV": 39, "1.5 eV": 34, "2 eV": 16, "3 eV": 8.5, "5 eV": 4.0}, "plasmonic_quality_−ε1/ε2_at_633_nm": 1.2, "colour_CIELAB": {"L*": 89, "a*": -1, "b*": 1, "C*": 1}, "sunlight_absorbed_by_an_opaque_piece_percent": 25, "daylight_through_a_10_nm_film_percent": 23, "width_of_hyperbolic_range_eV": 0.0, "absorption_of_a_small_sphere_in_water_um2_per_um3": {"400 to 700 nm": 11, "700 to 1350 nm": 2.9}, "mean_interband_ε2_from_800_to_2500_nm": 55}, "ground_state": {"method": "r²SCAN", "program": "dft", "energy_above_hull_meV_per_atom": 79, "magnetic_order": "none"}, "notes_on_the_results": {"notes": ["The free electrons' plasma energy is 5.50 eV (6.3 across c and 3.4 along c). The plasmon is given for light polarised across c, where the crystal conducts best. With the transitions between bands, the lowest plasmon lies at 10.50 eV, where that polarisation's ε₁ rises through zero and ε₂, with the free electrons' part, is 0.19.", "For light polarised across c, the ε₂ of the transitions between bands is already over 1 at 0.3 eV, the lowest energy that is looked at, so no onset is given. A clear window, in which it stays under 1 just above the plasmon, is looked for only where the plasmon lies under 5 eV.", "At 633 nm, by axis, ε is −31 + 16i across c and 0.29 + 19i along c. Depending on the polarisation, it reflects 85% across c and 53% along c, a contrast of 32 points.", "The absorption of a small sphere of it in water has no strong, clear peak between 0.5 and 5 eV, but rises to 125 μm² per μm³ by 5 eV. The sphere's plasmon needs ε₁ near −3.5 and a small ε₂.", "From 1.29 eV to 1.71 eV, ε₁ is negative for one polarisation and positive for another, and that is the widest of several such stretches. But to count as hyperbolic it has to be larger in size than ε₂ in both, and no such range is 0.05 eV wide. Within that stretch it comes nearest at 1.44 eV, where ε is −40 + 42i across c and 7.8 + 22i along c."]}, "run_times": {"this_property": ["r²SCAN single point with independent-particle optics (6 atoms, 486 k-points, 95 bands, k·p interpolation between the k-points): 66 s on 4 vCPUs (AMD EPYC)."]}}